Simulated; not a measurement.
{"formula": "Li5AlS4", "space_group": "P2_1/m", "property": "electric field gradients and quadrupole couplings", "method": {"name": "r²SCAN", "program": "dft", "known_error": "In our tests on 74 crystals, 83 quadrupole couplings of various elements lay typically 10% from the measured ones, and within 25% four times in five, though small ones can be far off."}, "notes": ["The gradients are for atoms at rest. Vzz is the tensor's principal value of largest size. A coupling is the size of eQVzz/h, for the isotope's tabulated quadrupole moment Q (Stone, IAEA, INDC(NDS)-0833, 2021). A site's number counts its element's sites in the structure's order.", "The remaining notes are on the crystal's structure and ground state.", "The gap in r²SCAN is typically 20 to 30% too narrow, by our tests."], "caution": "Some of these results are doubtful; see the notes after them.", "values": {"sites": {"Li1": {"Vzz_1e21_V_per_m2": -0.068, "asymmetry": 0.65, "isotope": "7Li", "quadrupole_coupling_size_MHz": 0.066, "highest_NQR_line_MHz": 0.035}, "Li2": {"Vzz_1e21_V_per_m2": 0.049, "asymmetry": 0.66, "isotope": "7Li", "quadrupole_coupling_size_MHz": 0.047, "highest_NQR_line_MHz": 0.025}, "Li3": {"Vzz_1e21_V_per_m2": 0.055, "asymmetry": 0.74, "isotope": "7Li", "quadrupole_coupling_size_MHz": 0.053, "highest_NQR_line_MHz": 0.029}, "Li4": {"Vzz_1e21_V_per_m2": -0.059, "asymmetry": 1.0, "isotope": "7Li", "quadrupole_coupling_size_MHz": 0.057, "highest_NQR_line_MHz": 0.033}, "Al": {"Vzz_1e21_V_per_m2": -0.26, "asymmetry": 0.35, "Vzz_axis": "towards a neighbouring S", "isotope": "27Al", "quadrupole_coupling_size_MHz": 0.912, "highest_NQR_line_MHz": 0.268}, "S1": {"Vzz_1e21_V_per_m2": 5.23, "asymmetry": 0.17, "isotope": "33S", "quadrupole_coupling_size_MHz": 8.77, "highest_NQR_line_MHz": 4.41}, "S2": {"Vzz_1e21_V_per_m2": 5.15, "asymmetry": 0.38, "isotope": "33S", "quadrupole_coupling_size_MHz": 8.65, "highest_NQR_line_MHz": 4.43}, "S3": {"Vzz_1e21_V_per_m2": 4.95, "asymmetry": 0.08, "isotope": "33S", "quadrupole_coupling_size_MHz": 8.3, "highest_NQR_line_MHz": 4.15}}}, "structure": {"cell": {"a": 6.227, "b": 7.785, "c": 6.867, "beta": 90.76}, "sites": [["Li", "2a", 0, 0, 0], ["Li", "2e", 0.0159, 0.25, 0.4642], ["Li", "2e", 0.3446, 0.25, 0.8347], ["Li", "4f", 0.354, 0.5154, 0.3343], ["Al", "2e", 0.6322, 0.25, 0.1739], ["S", "2e", 0.2687, 0.25, 0.175], ["S", "2e", 0.7522, 0.25, 0.8676], ["S", "4f", 0.243, 0.5147, 0.6697]], "relaxed_in": "r²SCAN", "starting_structure": "a calculated one from the Open Quantum Materials Database"}, "ground_state": {"method": "r²SCAN", "program": "dft", "energy_above_hull_meV_per_atom": 10, "magnetic_order": "none"}, "notes_on_the_results": {"notes": ["By Löwdin's projections, Al's p orbital along the axis of Vzz holds 0.58 electrons, and the two across it 0.58 each on average. These counts move charge from anions to cations, so they compare only between sites with like neighbours, and to about 0.03 electron. In our tests an imbalance of under 0.2 electron followed the gradient poorly.", "Where the asymmetry is near 1, Vzz's sign and axis say little.", "The remaining notes are on the crystal's structure and ground state.", "The crystal lies 10 meV per atom above another structure of this formula, one built by analogy with a form of Li₅AlO₄, in space group Pmmn."]}, "run_times": {"this_property": ["r²SCAN single point with electric field gradients (20 atoms, 108 k-points): 6 s on 16 vCPUs (AMD EPYC).", "r²SCAN single point (20 atoms, 108 k-points): 7 s on 16 vCPUs (AMD EPYC).", "Together these used 3.5 vCPU-minutes."]}}